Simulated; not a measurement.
{"formula": "Mg4IrAg", "space_group": "C2/m", "property": "electric field gradients and quadrupole couplings", "method": {"name": "r²SCAN", "program": "dft", "known_error": "These runs use's own PAW data, which differ from the ground state's."}, "notes": ["The gradients are for atoms at rest. Vzz is the tensor's principal value of largest size. A coupling is the size of eQVzz/h, for the isotope's tabulated quadrupole moment Q (Stone, IAEA, INDC(NDS)-0833, 2021). A site's number counts its element's sites in the structure's order.", "Spin–orbit coupling is left out, which can move the gradients at and beside Ir. In our tests it moved some heavy elements' by next to nothing, and Bi's in Bi₂Se₃ by over half."], "caution": "Some of these results are doubtful; see the notes after them.", "values": {"sites": {"Mg1": {"Vzz_1e21_V_per_m2": 1.14, "asymmetry": 0.3, "isotope": "25Mg", "quadrupole_coupling_size_MHz": 5.48, "highest_NQR_line_MHz": 1.62}, "Mg2": {"Vzz_1e21_V_per_m2": 1.1, "asymmetry": 0.26, "isotope": "25Mg", "quadrupole_coupling_size_MHz": 5.3, "highest_NQR_line_MHz": 1.57}, "Ir": {"Vzz_1e21_V_per_m2": 11.0, "asymmetry": 0.69, "Vzz_axis": "at 57° to its shortest bond (to Mg)", "isotope": "191Ir", "quadrupole_coupling_size_MHz": 217, "highest_NQR_line_MHz": 117}, "Ag": {"Vzz_1e21_V_per_m2": -1.7, "asymmetry": 0.88}}}, "structure": {"cell": {"a": 10.549, "b": 3.195, "c": 6.767, "beta": 108.84}, "sites": [["Mg", "4i", 0.3493, 0, 0.6927], ["Mg", "4i", 0.3537, 0, 0.1594], ["Ir", "2a", 0, 0, 0], ["Ag", "2c", 0, 0, 0.5]], "relaxed_in": "r²SCAN", "starting_structure": "a calculated one from the Alexandria database"}, "ground_state": {"method": "r²SCAN", "program": "dft", "energy_above_hull_meV_per_atom": 52, "magnetic_order": "none"}, "notes_on_the_results": {"notes": ["By Löwdin's projections in the DFT code, Ir's d orbitals hold 8.75 electrons, and dxy + dx²−y² − (dxz + dyz)/2 − dz² is −0.07, with z along the axis of Vzz. These counts move charge from anions to cations, so they compare only between sites with like neighbours, and to about 0.03 electron. A positive imbalance makes Vzz more positive, but uneven p orbitals, which aren't counted, often outweigh it.", "The gradient at Ir is less sure than the known error says.", "At Mg1, Mg2 and Ag, a coarser mesh of k-points may change the gradient by up to a quarter, or by 0.04 × 10²¹ V/m² where it is small.", "Where the asymmetry is near 1, Vzz's sign and axis say little."]}, "run_times": {"this_property": ["r²SCAN single point with electric field gradients (6 atoms, 3,840 k-points): 96 s on 4 vCPUs (Intel Xeon).", "r²SCAN single point with electric field gradients on a coarser k-mesh as a check (6 atoms, 1,920 k-points): 45 s on 4 vCPUs (Intel Xeon).", "r²SCAN single point (6 atoms, 972 k-points): 38 s on 4 vCPUs (AMD EPYC).", "Together these used 12 vCPU-minutes."]}}